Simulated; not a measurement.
{"property": "core-level binding energies and their shifts (XPS)", "surface": "bare amorphous InGaZnO₄", "species": "In(NMe2)3 (tris(dimethylamido)indium), adsorbed whole. Its In is bonded to 2 O of the surface; 1 of its N is bonded to 1 Zn of the surface; 1 of its N is bonded to 1 In of the surface; 1 of its N is bonded to 1 Ga of the surface.", "structure_from": "r²SCAN+rVV10 in our DFT code relaxed it, after a search with a learned potential. It's the lowest structure found in which the adsorbate stays whole, and its reactions, which may lead lower, weren't searched for. In that functional it lies at -4.78 eV from the clean slab and the free adsorbate.", "series": ["Core levels after adsorption of compounds of In on bare amorphous InGaZnO₄, changing the ligands"], "slab": "The slab was cut from a glass that the learned potential PET-MAD-S 1.6 quenched from the melt, and that r²SCAN+rVV10 relaxed to zero stress. Its lower part is held, and carries three split water molecules. That potential placed the water, and annealed the slab, and r²SCAN+rVV10 then chose among several forms. Here its cell has 51 O, 12 Zn, 13 In, 12 Ga, 24 H, 6 C and 3 N in all, on 1.16 nm², which makes 0.86 of the added species per nm². This is one patch of 1.2 nm² of one glass, whose sites differ from each other and from other patches'.", "definition": "A binding energy is the energy that takes one electron out of that atom's core shell, with the other electrons relaxed and the nuclei held, as in the main line of an X-ray photoelectron spectrum (XPS). It counts from the clean face's vacuum level, with the substrate's own lines held where they are on the clean face, as spectra are aligned in practice. A measured spectrum counts from the sample's Fermi level, and so lies several eV lower, so it's the distances between the lines here, the substrate's included, that compare with one. A shift is this line less the other, so that a positive one is a higher binding energy. Its initial-state part is the change in the depth of the shell's Kohn–Sham level without a hole, and its final-state part is the rest, which is negative where the hole is better screened. Satellites, multiplets and vibrations are left out.", "method": "Plane-wave PAW DFT in VASP 6.6.1, in r²SCAN, HSE06 and PBEsol, all on that one structure, with a cutoff of 450 eV, real-space projectors, Gaussian smearing of 0.05 eV, the Γ point, and the Coulomb kernel cut off across the vacuum. The PAW files are O, Zn, In_d, Ga_d, H, C and N_GW. Each energy is the difference of two self-consistent total energies, with and without the hole (ΔSCF). The hole is spherical and has no spin, and the rest of the core is frozen. The runs have no spin. The electron leaves the slab. Our own classical correction turns the thin slab, with a hole in every cell, into a thick solid with one hole. It treats the hole as a charge in a layered dielectric (after Komsa and Pasquarello, Phys. Rev. Lett. 110, 095505, 2013), whose permittivity is the slab's own answer to a field in r²SCAN. With a hole the bands' fillings are held, with few or no empty bands, so VASP's warnings of too few bands and of their order are expected. The energy is minimised until a step gains under 3 meV, or for at most 16 steps (twice, if those still gain over 30), in PBEsol from the ground state's orbitals, and then in each other functional from the last one's. That aims at the state which grows out of the ground state, though where the hole pulls an empty level down, electrons can drift into it. Charges are Bader's, from critic2, and count the hole's own. They're only a rough guide to a shift, since a hole makes its atom's basin swell, and the border between two atoms of one element moves easily. So a species' gain of Bader electrons overstates what the hole draws from the slab, most of all where its atom is bonded to the surface. A bond here is a distance within about 0.4 Å of the sum of two covalent radii.", "scale": "The calculation gives only differences, so each functional is made to match one measured line of each element, which no shift depends on: In 3d5/2 at 443.9 eV from the Fermi level in indium (as given by the X-Ray Data Booklet), with HSE06 made to match r²SCAN on InMe3 gas instead; N 1s at 405.52 eV in NH3 gas (as given by Jana and Herbert, 2023); C 1s at 290.84 eV in CH4 gas (as given by Wang and Chong, 2025); Zn 2p3/2 at 1021.8 eV from the Fermi level in zinc (as given by the X-Ray Data Booklet), with HSE06 made to match r²SCAN on ZnMe2 gas instead; Ga 2p3/2 at 1116.4 eV from the Fermi level in gallium (as given by the X-Ray Data Booklet), with HSE06 made to match r²SCAN on GaMe3 gas instead; O 1s at 539.9 eV in H2O gas (as given by Ozaki et al., 2016). ", "known_errors": "Our lab check was on OH, water and small molecules on oxides, half of them on TiO₂. r²SCAN missed 14 measured shifts between two lines of one element in one sample by 0.30 eV on average, or 11% of their mean size (HSE06 by 0.31 eV and PBEsol by 0.29 eV), and by 1.1 at most, and had the right sign in 14 of the 14 of 0.2 eV or more. It missed 4 distances between lines of unlike elements by 0.34 eV on average, or 0.16% (HSE06 by 0.26 eV and PBEsol by 0.53 eV), and by 0.5 at most. That met our own marks. It had no case like this one, with such a species on this sort of substrate, so these values' errors may be larger. The scale of In, Zn and Ga is set in a metallic crystal, and carries over to other materials less well. On such scales r²SCAN's binding energies of gases were off from measurements by -0.1 to +0.1 eV for Sn, -1.2 to -0.3 eV for Ti, -1.1 to -0.3 eV for Cr, +0.3 to +0.4 eV for Fe and +0.2 to +0.9 eV for Co (at most 0.3%), and no other element was tested. A distance between such a line and another element's has that error too, and shifts between like compounds should be surer. On the molecules by which we chose the PAW files, r²SCAN's shifts differed on average from those of all-electron PySCF, whose whole core relaxes, by 0.04 eV for In (2%; 3 molecules; 0.08 eV in the final-state part alone), 0.04 eV for N (1%; 8 molecules; 0.02 eV in the final-state part alone), 0.05 eV for C (1%; 10 molecules; 0.03 eV in the final-state part alone), 0.14 eV for Zn (6%; 3 molecules; 0.29 eV in the final-state part alone), 0.04 eV for Ga (2%; 4 molecules; 0.29 eV in the final-state part alone) and 0.03 eV for O (2%; 8 molecules; 0.05 eV in the final-state part alone). In tests on a few insulators and semiconductors, a line moved by 0.03 eV on average and 0.16 at most with the holes twice as far apart, at the same coverage (21 holes, in PBEsol); by 0.03 eV on average and 0.10 at most with a thicker slab (9 holes, in PBEsol); by 0.01 eV on average and 0.08 at most with a finer k-mesh (15 holes, in PBEsol); by 0.03 eV on average and 0.13 at most with a cutoff of 600 eV and exact projectors (9 holes, in r²SCAN). Between our thin slabs of one compound, the distance of the substrate's own lines from each other varies by up to about 0.4 eV (0.7 in SrTiO₃). No shift of a surface species from a free molecule was checked against measurements, and such a one also has the error of the face's vacuum level. The lines are for this coverage, and include the field of the species in the other cells. In three PBEsol tests outside metals, a quarter of the coverage moved a line by 0.14 to 0.37 eV, or 14 to 27% of the species' change to the vacuum level. A line also depends on its structure: bonds 0.02 Å shorter moved one molecule's Hf 4f by 0.22 eV.", "not_calculated": "The lines of 1 further sort of atom in or beside the species.", "substrate": {"about": "Its own lines are of a hole on one atom near the clean slab's middle, which is only 5 Å under its outermost atoms, moved by their initial-state shifts to the mean of that element's atoms there.", "binding_energy_eV": {"In 3d5/2": {"r²SCAN": 450.38, "HSE06": 450.5, "PBEsol": 450.19}, "Ga 2p3/2": {"r²SCAN": 1123.01, "HSE06": 1123.15, "PBEsol": 1122.76}, "Zn 2p3/2": {"r²SCAN": 1027.16, "HSE06": 1027.3, "PBEsol": 1027.0}, "O 1s": {"r²SCAN": 536.04, "HSE06": 536.05, "PBEsol": 536.09}}, "standard_deviation_of_those_atoms'_levels_in_r²SCAN_eV": {"In": 0.25, "Ga": 0.2, "Zn": 0.23, "O": 0.27}, "electronic_permittivity_in_the_slab's_middle_in_r²SCAN": 4.1, "change_of_the_vacuum_level_from_the_clean_face's_in_r²SCAN_eV": -1.62}, "lines": [{"line": "In 3d5/2", "atom": "In1", "which_is": "In in In(NMe2)3, bonded to 3 N, and to 2 O of the surface", "atoms_like_it_with_itself": 1, "bond_lengths_ang": {"N": [2.24, 2.25, 2.31], "surface O": [2.14, 2.18]}, "height_over_the_clean_face's_outermost_heavy_atom_ang": 0.1, "binding_energy_eV": {"r²SCAN": 450.7, "HSE06": 450.84, "PBEsol": 450.5}, "shifts": [{"from": "the substrate's own line", "eV": {"r²SCAN": 0.32, "HSE06": 0.33, "PBEsol": 0.31}, "initial-state_part_in_r²SCAN_eV": 0.47, "final-state_part_in_r²SCAN_eV": -0.15}, {"from": "free In(NMe2)3's In bonded to 3 N", "eV": {"r²SCAN": 0.6, "HSE06": 0.62, "PBEsol": 0.44}, "initial-state_part_in_r²SCAN_eV": 1.65, "final-state_part_in_r²SCAN_eV": -1.05}], "in_r²SCAN": {"bader_charge_without_and_with_the_hole_e": [1.71, 2.04], "species'_gain_of_bader_electrons_with_the_hole": 0.28, "correction_for_the_hole's_images_already_included_eV": 2.84}}, {"line": "N 1s", "atom": "N2", "which_is": "N in In(NMe2)3, bonded to 2 C and In, and to Ga of the surface", "atoms_like_it_with_itself": 1, "bond_lengths_ang": {"C": [1.47, 1.47], "In": [2.25], "surface Ga": [2.12]}, "height_over_the_clean_face's_outermost_heavy_atom_ang": 0.1, "binding_energy_eV": {"r²SCAN": 404.18, "HSE06": 404.28, "PBEsol": 404.3}, "shifts": [{"from": "free In(NMe2)3's N bonded to 2 C and In", "eV": {"r²SCAN": 0.96, "HSE06": 1.01, "PBEsol": 0.89}, "initial-state_part_in_r²SCAN_eV": 2.14, "final-state_part_in_r²SCAN_eV": -1.18}], "in_r²SCAN": {"bader_charge_without_and_with_the_hole_e": [-1.22, -1.18], "species'_gain_of_bader_electrons_with_the_hole": 0.27, "correction_for_the_hole's_images_already_included_eV": 2.85}}, {"line": "C 1s", "atom": "C3", "which_is": "C in In(NMe2)3, bonded to 3 H and N", "atoms_like_it_with_itself": 6, "bond_lengths_ang": {"H": [1.09, 1.1, 1.1], "N": [1.47]}, "height_over_the_clean_face's_outermost_heavy_atom_ang": 0.9, "binding_energy_eV": {"r²SCAN": 291.4, "HSE06": 291.47, "PBEsol": 291.31}, "shifts": [{"from": "free In(NMe2)3's C bonded to 3 H and N", "eV": {"r²SCAN": 0.45, "HSE06": 0.5, "PBEsol": 0.36}, "initial-state_part_in_r²SCAN_eV": 1.55, "final-state_part_in_r²SCAN_eV": -1.1}], "in_r²SCAN": {"bader_charge_without_and_with_the_hole_e": [0.36, -0.78], "species'_gain_of_bader_electrons_with_the_hole": 0.16, "range_of_the_like_atoms'_initial-state_shifts_from_this_one_eV": [-0.31, 0.38], "correction_for_the_hole's_images_already_included_eV": 2.93}}, {"line": "N 1s", "atom": "N4", "which_is": "N in In(NMe2)3, bonded to 2 C and In, and to Zn of the surface", "atoms_like_it_with_itself": 1, "bond_lengths_ang": {"C": [1.46, 1.47], "In": [2.24], "surface Zn": [2.03]}, "height_over_the_clean_face's_outermost_heavy_atom_ang": 0.4, "binding_energy_eV": {"r²SCAN": 404.39, "HSE06": 404.52, "PBEsol": 404.49}, "shifts": [{"from": "free In(NMe2)3's N bonded to 2 C and In", "eV": {"r²SCAN": 1.17, "HSE06": 1.25, "PBEsol": 1.08}, "initial-state_part_in_r²SCAN_eV": 2.35, "final-state_part_in_r²SCAN_eV": -1.18}], "in_r²SCAN": {"bader_charge_without_and_with_the_hole_e": [-1.22, -1.19], "species'_gain_of_bader_electrons_with_the_hole": 0.28, "correction_for_the_hole's_images_already_included_eV": 2.88}}, {"line": "N 1s", "atom": "N5", "which_is": "N in In(NMe2)3, bonded to 2 C and In, and to In of the surface", "atoms_like_it_with_itself": 1, "bond_lengths_ang": {"C": [1.46, 1.47], "In": [2.31], "surface In": [2.26]}, "height_over_the_clean_face's_outermost_heavy_atom_ang": 0.9, "binding_energy_eV": {"r²SCAN": 404.12, "HSE06": 404.24, "PBEsol": 404.24}, "shifts": [{"from": "free In(NMe2)3's N bonded to 2 C and In", "eV": {"r²SCAN": 0.9, "HSE06": 0.96, "PBEsol": 0.83}, "initial-state_part_in_r²SCAN_eV": 2.07, "final-state_part_in_r²SCAN_eV": -1.17}], "in_r²SCAN": {"bader_charge_without_and_with_the_hole_e": [-1.2, -1.18], "species'_gain_of_bader_electrons_with_the_hole": 0.28, "correction_for_the_hole's_images_already_included_eV": 2.95}}, {"line": "Zn 2p3/2", "atom": "Zn6", "which_is": "surface Zn bonded to 3 O, and to N of the species", "atoms_like_it_with_itself": 1, "bond_lengths_ang": {"O": [1.95, 2.0, 2.0], "species N": [2.03]}, "height_over_the_clean_face's_outermost_heavy_atom_ang": -1.6, "binding_energy_eV": {"r²SCAN": 1027.41, "HSE06": 1027.55, "PBEsol": 1027.25}, "shifts": [{"from": "the substrate's own line", "eV": {"r²SCAN": 0.26, "HSE06": 0.26, "PBEsol": 0.25}, "initial-state_part_in_r²SCAN_eV": 0.36, "final-state_part_in_r²SCAN_eV": -0.1}], "in_r²SCAN": {"bader_charge_without_and_with_the_hole_e": [1.24, 1.81], "correction_for_the_hole's_images_already_included_eV": 2.7}}, {"line": "In 3d5/2", "atom": "In7", "which_is": "surface In bonded to 4 O, and to N of the species", "atoms_like_it_with_itself": 1, "bond_lengths_ang": {"O": [1.99, 2.09, 2.11, 2.41], "species N": [2.26]}, "height_over_the_clean_face's_outermost_heavy_atom_ang": -1.0, "binding_energy_eV": {"r²SCAN": 450.22, "HSE06": 450.32, "PBEsol": 450.07}, "shifts": [{"from": "the substrate's own line", "eV": {"r²SCAN": -0.16, "HSE06": -0.18, "PBEsol": -0.12}, "initial-state_part_in_r²SCAN_eV": -0.16, "final-state_part_in_r²SCAN_eV": 0.0}], "in_r²SCAN": {"bader_charge_without_and_with_the_hole_e": [1.83, 2.24], "correction_for_the_hole's_images_already_included_eV": 2.74}}, {"line": "Ga 2p3/2", "atom": "Ga8", "which_is": "surface Ga bonded to 4 O, and to N of the species", "atoms_like_it_with_itself": 1, "bond_lengths_ang": {"O": [1.83, 1.91, 1.94, 2.03], "species N": [2.12]}, "height_over_the_clean_face's_outermost_heavy_atom_ang": -2.0, "binding_energy_eV": {"r²SCAN": 1123.16, "HSE06": 1123.33, "PBEsol": 1122.92}, "shifts": [{"from": "the substrate's own line", "eV": {"r²SCAN": 0.15, "HSE06": 0.17, "PBEsol": 0.17}, "initial-state_part_in_r²SCAN_eV": 0.04, "final-state_part_in_r²SCAN_eV": 0.11}], "in_r²SCAN": {"bader_charge_without_and_with_the_hole_e": [1.9, 2.26], "correction_for_the_hole's_images_already_included_eV": 2.67}}, {"line": "O 1s", "atom": "O9", "which_is": "surface O bonded to Ga, Zn and In, and to In of the species", "atoms_like_it_with_itself": 1, "bond_lengths_ang": {"Ga": [1.94], "Zn": [2.0], "In": [2.19], "species In": [2.18]}, "height_over_the_clean_face's_outermost_heavy_atom_ang": -1.9, "binding_energy_eV": {"r²SCAN": 536.04, "HSE06": 536.05, "PBEsol": 536.12}, "shifts": [{"from": "the substrate's own line", "eV": {"r²SCAN": 0.0, "HSE06": 0.0, "PBEsol": 0.03}, "initial-state_part_in_r²SCAN_eV": 0.08, "final-state_part_in_r²SCAN_eV": -0.08}], "in_r²SCAN": {"bader_charge_without_and_with_the_hole_e": [-1.29, -0.82], "correction_for_the_hole's_images_already_included_eV": 2.68}}], "agreement_of_the_functionals": {"shifts_whose_sign_they_agree_on": 9, "shifts_whose_sign_they_disagree_on": 0, "other_shifts_within_0.1_eV_of_zero_in_one_or_more": 1, "their_mean_span": "0.09 eV, or 18% of the shifts' mean size"}, "clean_face's_top_atoms'_binding_energies_in_r²SCAN_eV": ["Ga bonded to 4 O, 2.5 Å deep: 1122.68", "Ga bonded to 4 O, 1.2 Å deep: 1123.17", "Zn bonded to 3 O, 3.0 Å deep: 1027.48", "Zn bonded to 3 O, 1.9 Å deep: 1028.13", "O bonded to Ga and In, 0.0 Å deep: 535.19", "In bonded to 4 O, 1.1 Å deep: 450.23", "O bonded to 2 Ga and Zn, 3.1 Å deep: 536.43", "O bonded to Zn and 2 Ga, 0.9 Å deep: 537.14", "O bonded to Ga, Zn and In, 2.0 Å deep: 536.06", "O bonded to Ga, Zn and In, 2.1 Å deep: 536.50", "O bonded to 3 Ga, 2.8 Å deep: 535.98", "O bonded to 3 Ga, 1.5 Å deep: 537.15", "O bonded to 2 Ga, 0.4 Å deep: 535.70"], "structure": {"about": "In Å, with z along the outward normal. The atoms with lines are numbered, and the rest of the species and the slab's nearest atoms follow.", "cell_ang": [[10.829, 0.0, 0.0], [0.318, 10.751, 0.0], [0.0, 0.0, 25.0]], "atoms": ["In1 0.00 0.00 0.00", "N2 -1.91 1.19 -0.03", "C3 -1.87 2.44 0.74", "N4 -0.68 -2.13 0.25", "N5 2.18 -0.14 0.73", "Zn6 -1.09 -2.16 -1.73", "In7 2.76 1.04 -1.11", "Ga8 -1.82 1.35 -2.15", "O9 -0.70 -0.22 -2.05", "C 3.09 -1.29 0.87", "C 2.28 0.66 1.96", "H 4.11 -0.92 1.03", "H 2.83 -1.93 1.72", "H 3.10 -1.90 -0.03", "H 1.67 1.56 1.87", "H 3.32 0.97 2.14", "H 1.95 0.09 2.84", "C -3.18 0.52 0.29", "H -2.67 3.13 0.42", "H -2.03 2.24 1.81", "H -0.90 2.94 0.64", "H -4.03 1.19 0.08", "H -3.23 0.25 1.35", "H -3.31 -0.36 -0.33", "C -1.82 -2.38 1.15", "C 0.41 -3.01 0.68", "H -2.05 -3.45 1.16", "H -1.59 -2.06 2.18", "H -2.70 -1.85 0.81", "H 0.72 -2.79 1.71", "H 0.08 -4.06 0.65", "H 1.29 -2.89 0.05", "O -3.54 0.93 -2.61", "O -1.17 3.14 -2.07", "O -2.98 -2.09 -2.21", "O 4.70 1.45 -1.04", "O 0.35 -3.19 -2.66", "O -1.07 1.33 -4.03", "O 2.03 -0.47 -2.36", "O 0.94 1.87 -0.46", "In 0.54 -0.03 -3.85", "O 2.17 2.78 -2.67", "O -2.97 -4.90 -0.55", "Zn 1.67 6.09 -1.69", "O 0.43 4.88 -1.08", "Zn 2.31 -2.30 -2.52", "O 3.35 6.82 -1.78", "Ga 0.67 3.15 -1.71", "Ga -3.41 -3.84 -1.99", "Ga -1.74 -5.85 -1.50", "O -2.02 -4.77 -2.98", "Ga 5.46 1.30 -2.65", "Ga -0.17 -3.54 -4.41", "Ga -1.36 2.89 -4.99", "In -3.62 -0.79 -3.82", "O -0.09 -1.76 -4.97"]}, "run_times": ["the ground state of a slab in VASP, in PBEsol and then r²SCAN and then HSE06, with its answer to a field (121 atoms): 2,050 s on 16 vCPUs (AMD EPYC).", "a core hole of a slab in VASP, in PBEsol and then r²SCAN and then HSE06, 9 runs (121 atoms): 930 to 1,522 s each on 16 vCPUs (AMD EPYC)."]}